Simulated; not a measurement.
{"formula": "Rb2RuO4", "space_group": "Pnma", "property": "band gap", "method": {"name": "HSE06, without phonons or spin–orbit coupling", "program": "dft", "known_error": "In our one test on a magnet of a 4d or 5d metal HSE06's gap was about 2 eV wider than the measured one, and in 44 magnetic insulators of 3d metals it missed by 0.7 eV on average."}, "notes": ["Whether the gap is direct is judged in the zone of the magnetic cell, which is twice as large as the crystal's primitive cell and folds its bands.", "Excitations within a partly filled d shell can absorb light far below this gap.", "An atomic sphere holds only a third to three quarters of a 4d or 5d ion's spin.", "The remaining notes are on the crystal's structure and ground state.", "r²SCAN can choose the wrong magnetic order, or give one to a crystal that really has none."], "caution": "The crystal's structure or ground state is in some doubt; see the notes after the results.", "structure": {"cell": {"a": 8.098, "b": 6.219, "c": 11.041}, "sites": [["Rb", "4c", 0.007, 0.25, 0.2045], ["Rb", "4c", 0.342, 0.25, 0.9203], ["Ru", "4c", 0.2811, 0.25, 0.5778], ["O", "4c", 0.1956, 0.25, 0.4291], ["O", "4c", 0.4984, 0.25, 0.5758], ["O", "8d", 0.2024, 0.0182, 0.6513]], "relaxed_in": "r²SCAN", "starting_structure": "a calculated one from the Materials Project"}, "values": {"band_gap_eV": 2.69, "gap_type": "direct", "least_direct_gap_eV": 2.69, "sizes_of_the_largest_moments_within_atomic_spheres_μB": {"Ru": 0.82, "O": 0.18}}, "ground_state": {"method": "r²SCAN", "program": "dft", "energy_above_hull_meV_per_atom": 0, "band_gap_eV": 1.37, "magnetic_order": "antiferromagnetic"}, "notes_on_the_results": {"notes": ["The remaining notes are on the crystal's structure and ground state.", "Learned potentials relaxed some other structures of this formula and put them higher, and DFT didn't calculate them, so one may still be lower.", "The ground state leaves out spin–orbit coupling, which is strong on Ru, and can change or remove the moments, and with them the order and any gap."]}, "run_times": {"this_property": ["HSE06 single point with band energies (56 atoms, 4 k-points, bands at 8 k-points, spin-polarised): 2.3 min on 32 vCPUs (AMD EPYC)."]}}